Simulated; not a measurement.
{"formula": "Mg2TeS", "space_group": "I-42d", "property": "refractive index and optical absorption", "method": {"name": "r²SCAN+rVV10 by independent particles, moved to HSE06's gap, without excitons, local fields, phonons or spin–orbit coupling", "program": "dft", "known_error": "In our tests on 54 crystals with direct gaps over 1.2 eV, it missed the refractive index measured below the gap by 3% on average, while Abbe numbers were about a quarter too high, and absorption near the edge was often only half the measured."}, "notes": ["If p, d or f levels of Te form a band edge, spin–orbit coupling mixes them, which can shrink the spread between polarisations.", "The onsets share the error of HSE06's gap. In our tests on 150 semiconductors to which it gave 1 to 4 eV, HSE06 missed the measured gap by 0.3 eV on average, and was up to about 1 eV too narrow in ionic ones.", "The remaining notes are on the crystal's structure and ground state.", "The gap in r²SCAN+rVV10 is typically 20 to 30% too narrow, by our tests.", "With spin–orbit coupling a gap in r²SCAN+rVV10 is usually too narrow, so it needn't be nearer the real one than the gap without."], "caution": "Some of these results are doubtful; see the notes after them.", "structure": {"cell": {"a": 6.052, "c": 11.97}, "sites": [["Mg", "8d", 0.2935, 0.25, 0.125], ["Te", "4a", 0, 0, 0], ["S", "4b", 0, 0, 0.5]], "relaxed_in": "r²SCAN+rVV10", "starting_structure": "a calculated one from the Alexandria database"}, "values": {"refractive_index_at_long_wavelengths": 2.17, "electronic_permittivity": 4.72, "refractive_index_at_589_nm": 2.28, "refractive_index_at_589_nm_by_polarisation": {"across c": 2.28, "along c": 2.27}, "birefringence_at_long_wavelengths": 0.006, "birefringence_at_589_nm": 0.005, "abbe_number": 15, "onset_of_direct_absorption_at_1_per_μm_eV": 3.55, "onset_above_band_gap_eV": 0.14, "onset_of_direct_absorption_at_10_per_μm_eV": 4.27, "direct_absorption_at_589_nm_per_μm": 0, "efficiency_of_an_ideal_solar_cell_0.5_μm_thick_by_direct_absorption_percent": 1.2}, "ground_state": {"method": "r²SCAN+rVV10", "program": "dft", "energy_above_hull_meV_per_atom": 55, "magnetic_order": "none"}, "notes_on_the_results": {"notes": ["Every transition is moved up by 0.29 eV, which makes the least direct gap 3.40 eV, as in HSE06. That is also its band gap.", "The transition across r²SCAN+rVV10's least direct gap, at Γ, is allowed: its Kane energy 2|p|²/m is 3.30 eV, as a mean over polarisations (0.00 across c and 9.9 along c).", "Some polarisation reaches 1 per μm at 3.42 eV, and at 3.71 eV all of them do, a spread of 0.29 eV. By axis, it is first reached at 3.71 eV across c and 3.42 eV along c.", "Up to 10 eV, the mean ε₂, smoothed, has peaks of 10 at 5.8 eV and 8.7 at 7.6 eV.", "Spin–orbit coupling, which is left out, narrows the least direct gap by 0.13 eV, and may move the onsets by as much.", "The remaining notes are on the crystal's structure and ground state.", "Learned potentials relaxed some other structures of this formula and put them higher, and DFT didn't calculate them, so one may still be lower."]}, "run_times": {"this_property": ["HSE06 single point with band energies (8 atoms, 3×3×3 k-mesh, bands at 5 k-points): 15 s on 16 vCPUs (AMD EPYC 9R45).", "r²SCAN+rVV10 single point with independent-particle optics, 2 runs (8 atoms, 75 k-points): 20 s (1 k-point for the optics, 18 empty bands) and 69 s (40 empty bands) on 4 vCPUs (AMD EPYC).", "Together these used 9.9 vCPU-minutes."]}}